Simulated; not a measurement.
{"formula": "ZnAs", "space_group": "Imm2", "property": "orbital make-up of the electronic states", "method": {"name": "r²SCAN, with Löwdin's projections of the states", "program": "our DFT code", "known_error": "In our tests on 61 crystals, our DFT code and VASP agreed within 0.05 eV on a centre and 1 point on a share nine times in ten, but another choice of orbitals often changes a share by 10 to 60% of itself, and typically moves a centre by 0.1 eV, or by 0.3 for an early metal's d and 0.7 for a metal's p."}, "notes": ["Our DFT code projects the states on free atoms' orbitals, made orthogonal by Löwdin's method, and our own script averages over energy, so counts and shares are approximate.", "A shell's centre is the mean energy of the middle 80% of its filled states, over all its element's atoms, and its marks are the means around their 10% and 90% points. Its count includes its share of the bonds, so a formally empty shell has one too.", "In our tests against measurement (in arXiv:1505.05245 and arXiv:2007.11150), r²SCAN put the d states of Zn and Cd 1.6 to 3.2 eV too high.", "Energies are from the Fermi level, and states are counted down to −17 eV. A shell may have gaps between its marks, so its centre is a mean and needn't be a level. Weight in a distant band can pull a mark far out, and the centre too.", "Densities of states are of both spins, and are converged to about 5%, except beside narrow peaks and in dips. Those at the Fermi level are averaged over about 0.1 eV, so beside a steep edge they take in its tail.", "The rest of the states lies in shells that aren't named, such as most elements' outer s, or in no orbital, as between the atoms. Most metals' empty p shells aren't projected on, so their neighbours' counts and shares take in part of that weight."], "values": {"filled_shells": {"Zn 3d": {"electrons_per_atom": 10.0, "centre_eV": -7.15, "lower_mark_eV": -7.4, "upper_mark_eV": -6.7}, "As 4s": {"electrons_per_atom": 1.8, "centre_eV": -10.76, "lower_mark_eV": -12.3, "upper_mark_eV": -5.2}, "As 4p": {"electrons_per_atom": 4.1, "centre_eV": -2.78, "lower_mark_eV": -6.4, "upper_mark_eV": -0.7}}, "states_at_the_fermi_level_per_eV_per_atom": 0.25, "mean_states_per_eV_per_atom_in_ranges_from_the_fermi_level": {"−1.5 to 0 eV": 0.46, "−0.3 to 0 eV": 0.28, "0 to 0.3 eV": 0.21, "0 to 1.5 eV": 0.12}, "shares_at_the_fermi_level_percent": {"As 4p": 87, "Zn 3d": 3, "As 4s": 3, "the rest": 6}, "states_at_the_fermi_level_per_eV_per_atom_of_its_element": {"Zn 3d": 0.018, "As 4s": 0.017, "As 4p": 0.44}}, "structure": {"cell": {"a": 2.93, "b": 4.152, "c": 6.691}, "sites": [["Zn", "2a", 0, 0, 0], ["As", "2b", 0, 0.5, 0.1904]], "relaxed_in": "r²SCAN", "starting_structure": "a calculated one from the Alexandria database"}, "ground_state": {"method": "r²SCAN", "program": "our DFT code", "energy_above_hull_meV_per_atom": 88, "magnetic_order": "none"}, "notes_on_the_results": {"notes": ["Within 1.5 eV of the Fermi level the density of states, per eV and atom and averaged over about 0.1 eV, is highest (0.67) at −1.45 eV. Within 1.5 eV of the Fermi level it is lowest (0.087) at +0.80 eV.", "The remaining notes are on the crystal's structure and ground state.", "Another structure of this formula, a measured one (COD 4340532) in space group Pbca, lies 65 meV per atom below the crystal."]}, "run_times": {"this_property": ["Our DFT code, r²SCAN single point with density of states (2 atoms, 13×13×13 k-mesh, 24×24×24 k-mesh for the density of states): 57 s on 4 vCPUs (Intel Xeon)."]}}